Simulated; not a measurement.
{"formula": "La2MnGe3", "space_group": "Pmm2", "property": "magnetic moments under pressure", "method": {"name": "r²SCAN, from cells of slightly less and more volume with the shape and atoms relaxed, at 0 K", "program": "dft", "known_error": "In our tests of r²SCAN on three strongly magnetic metals, the net moment's fall with pressure was within 12% of the measured one in two of them, but three times too small in YFe₂, and in 29 crystals whose d ln m/d ln V was 1 or more, another meta-GGA found no magnetic order in half, and typically differed by a factor of two in the rest."}, "notes": ["The remaining notes are on the crystal's structure and ground state.", "r²SCAN can give a metal moments that are too large, or that the real one lacks, and can choose the wrong order."], "values": {"log_moment_slope_with_log_volume": 0.45, "hydrostatic_bulk_modulus_GPa": 69.3}, "structure": {"cell": {"a": 4.38, "b": 4.387, "c": 7.408}, "sites": [["La", "1a", 0, 0, 0], ["La", "1b", 0, 0.5, 0.5151], ["Mn", "1c", 0.5, 0, 0.3362], ["Ge", "1c", 0.5, 0, 0.6694], ["Ge", "1d", 0.5, 0.5, 0.1826], ["Ge", "1d", 0.5, 0.5, 0.8435]], "relaxed_in": "r²SCAN", "starting_structure": "a guess, made by putting other elements into a known structure and scaling its cell"}, "ground_state": {"method": "r²SCAN", "program": "dft", "energy_above_hull_meV_per_atom": 68, "magnetic_order": "ferromagnetic"}, "notes_on_the_results": {"notes": ["With 2% less and more volume (steps of 0.02 in ln V), and the shape and atoms relaxed, in the same magnetic order, the pressure changes by +1.44 and −1.33 GPa, which is a bulk modulus of 69.3 GPa. Each 1% of volume changes a by 0.46%, b by 0.31% and c by 0.24%.", "The integral of the spin density's size, which is 0.80 μB per atom, changes by −0.94% when squeezed and by +0.88% when stretched, so d ln m/d ln V is 0.45. The net moment changes by −0.033 and +0.034 μB per formula unit."]}, "run_times": {"this_property": ["r²SCAN relaxation in a fixed cell, 8 runs (6 atoms, 630 k-points, spin-polarised): from 26 s (2 steps) to 38 s (3 steps) on 16 vCPUs, summing to 4.5 min."]}}